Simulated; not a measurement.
{"formula": "Pu2AsON", "space_group": "P3m1", "property": "magnetic ground state among collinear orders", "method": {"name": "r²SCAN", "program": "dft", "known_error": "On compounds of Ce, Yb and the actinides in our tests, it told rightly whether a magnet has a net moment or is an antiferromagnet in 29 of 41, and gave moments to 30 of 43 that have no magnetic order."}, "notes": ["The moments are spins alone, and a site's is that within a sphere whose radius is about 0.4 of its atom's shortest bond.", "A label such as Pu1 counts that element's sites, in the structure's order.", "The values with spin–orbit coupling rest on a further run, with no atom moved and the spins started along c. All the others leave it out. A small change in an actinide's spin doesn't show that the coupling matters little.", "The polarisation is averaged over about 0.1 eV.", "A partly filled 5f shell has several states in r²SCAN, and a calculation can end in one that is up to 0.1 eV per atom above the lowest, with another gap and another ranking of the magnetic orders. In our tests, r²SCAN's volumes for metals with moments on plutonium ran from 6% too small to 10% too large.", "The moments on plutonium are the spins alone, without the orbital moment, which opposes the spin and is usually as large or larger. The real moments on plutonium, and their order, may be quite different, and in many such metals they vanish.", "The fillings of the 5f orbitals in these states weren't compared, so some of the difference between them may not be a coupling of the spins.", "r²SCAN can give a metal moments that are too large, or that the real one lacks, and can choose the wrong order."], "caution": "Some of these results are doubtful; see the notes after them.", "values": {"magnetic_order": "ferromagnetic", "kind_of_order_is_decided_in_this_method": true, "net_moment_μB_per_formula_unit": 8.0, "magnetisation_T": 1.06, "site_moments_μB": {"Pu1": 3.73, "Pu2": 3.78, "As": -0.33, "O": -0.07, "N": -0.29}, "spin_polarisation_at_fermi_level_percent": 100, "whole_band_gap_of_the_insulating_spin_eV": 1.13, "with_spin_orbit": {"sizes_of_spin_moments_μB": {"Pu": 3.56, "As": 0.27, "N": 0.25}, "net_spin_moment_μB_per_formula_unit": 7.73}, "without_it_on_the_same_k_points": {"sizes_of_spin_moments_μB": {"Pu": 3.76, "As": 0.33, "N": 0.29}, "net_spin_moment_μB_per_formula_unit": 8.0}, "list_of_orders_from_another_structure_or_filling": [{"order": "parallel spins", "energy_meV_per_magnetic_atom": 0}, {"order": "spins opposed in none of the Pu1–Pu2 pairs at 3.62 Å, none at 3.67 Å and all at 4.49 Å", "energy_meV_per_magnetic_atom": 77}, {"order": "spins opposed in all of the Pu1–Pu2 pairs at 3.62 Å, all at 3.67 Å and none at 4.49 Å", "energy_meV_per_magnetic_atom": 82}, {"order": "spins opposed in none of the Pu1–Pu2 pairs at 3.62 Å, half at 3.67 Å and half at 4.49 Å", "energy_meV_per_magnetic_atom": 96}]}, "structure": {"cell": {"a": 3.863, "c": 6.798}, "sites": [["Pu", "1a", 0, 0, 0], ["Pu", "1b", "1/3", "2/3", 0.4262], ["As", "1c", "2/3", "1/3", 0.7117], ["O", "1a", 0, 0, 0.3433], ["N", "1b", "1/3", "2/3", 0.0929]], "relaxed_in": "r²SCAN", "starting_structure": "a guess, made by putting other elements into another crystal's structure, and relaxing or resizing it with learned potentials"}, "ground_state": {"method": "r²SCAN", "program": "dft", "energy_above_hull_meV_per_atom": 0}, "notes_on_the_results": {"notes": ["By their coarse meshes of k-points, the list's energies can be several meV off.", "The runs in the list of orders had another structure, spin state or filling of the orbitals than the ground state, so their energies don't measure the coupling of its spins.", "This is the lowest state found from 21 collinear starts. The list's distances and energies, per Pu, are from rougher runs with fewer k-points, on one structure close to the final one. With the two compared states relaxed and with the full k-points, the best other state lies 64 meV per Pu higher. The list leaves out further states, from +114 up.", "Parallel spins gain 47 meV per Pu on leaving the crystal's symmetry, under which the electrons share a degenerate level's orbitals equally. That comes from filling some of those orbitals rather than others, together with the distortion, and mostly from the filling if the atoms hardly move.", "Spin–orbit coupling, which the search of orders leaves out, splits an f shell's levels by itself, so the real crystal may gain nothing by distorting.", "A distortion to a lower symmetry strains the crystal by up to 0.7% and shifts atoms by up to 0.03 Å, which is averaged out in the structure that is given. Before that averaging, Pu1 has 3 N (1 at 2.26 and 2 at 2.35 Å).", "It is a half-metal, with its gap in the minority spin. DFT can miss strong correlation in the 5f bands of plutonium, so the real states at the Fermi level may be quite different."]}}